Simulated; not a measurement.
{"formula": "PbRhPuO6", "space_group": "P-31c", "property": "band gap", "method": {"name": "HSE06, without phonons or spin–orbit coupling", "program": "dft", "known_error": "We have no test on such magnets, and in our tests on four magnetic dioxides of actinides HSE06 missed the measured gap by 0.3 eV on average."}, "notes": ["Spin–orbit coupling, which is left out, splits a partly filled f shell, and may change this gap markedly.", "The remaining notes are on the crystal's structure and ground state.", "A partly filled 5f shell has several states in r²SCAN, and a calculation can end in one that is up to 0.1 eV per atom above the lowest, with another gap and another ranking of the magnetic orders.", "r²SCAN puts the filled 5f levels of plutonium too high and the empty ones too low, so the real gap may be much wider than r²SCAN's, as it was by 1.5 to 2 eV in our tests of three dioxides.", "r²SCAN can choose the wrong magnetic order, or give one to a crystal that really has none."], "caution": "The crystal's structure or ground state is in some doubt; see the notes after the results.", "values": {"band_gap_eV": 1.59, "gap_type": "indirect", "valence_top_at": "A", "conduction_bottom_at": "L", "least_direct_gap_eV": 1.68, "least_direct_gap_at": "A", "band_gap_with_spin_orbit_eV": null}, "structure": {"cell": {"a": 5.231, "c": 11.13}, "sites": [["Pb", "2b", 0, 0, 0], ["Rh", "2c", "1/3", "2/3", 0.25], ["Pu", "2d", "2/3", "1/3", 0.25], ["O", "12i", 0.0022, 0.3602, 0.1484]], "relaxed_in": "r²SCAN", "starting_structure": "a calculated one from the Alexandria database"}, "ground_state": {"method": "r²SCAN", "program": "dft", "energy_above_hull_meV_per_atom": 132, "band_gap_eV": 0.77, "band_gap_with_spin_orbit_eV": 0.63, "magnetic_order": "antiferromagnetic"}, "notes_on_the_results": {"notes": ["HSE06 with spin–orbit coupling isn't set up here for magnets. The change that the coupling makes in r²SCAN would leave a gap of 1.46 eV, but what it does to this partly filled shell there needn't hold in HSE06.", "The remaining notes are on the crystal's structure and ground state.", "The ground state's moments on plutonium are the spins alone, without the orbital moments that spin–orbit coupling brings. The real moments on plutonium, and their order, may be quite different, or they may vanish."]}, "run_times": {"this_property": ["HSE06 single point with band energies, 2 runs (18 atoms, 32 k-points, bands at 1 k-point, spin-polarised): 3.6 min each on 16 vCPUs (Intel Xeon).", "PBEsol+U single point, 2 runs (18 atoms, 12 k-points, spin-polarised): 18 to 30 s each on 4 vCPUs (Intel Xeon).", "PBEsol+U search for the lowest filling of the orbitals (18 atoms, 12 k-points, spin-polarised, light settings): 53 s on 4 vCPUs (Intel Xeon).", "Together these used 2.0 vCPU-hours."]}}